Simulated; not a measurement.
{"formula": "Nb3VSn2C2", "space_group": "P3m1", "property": "relaxed structure and formation energy", "method": {"name": "r²SCAN", "program": "dft", "known_error": "On alloys and other crystals with few anions or none in our tests, it missed measured formation enthalpies by 0.05 eV per atom and volumes by 1.5% on average. Its competing phases and elements may have used any of our builds. Put on one zero, their energies agreed within 0.13 meV per atom in nine of ten, but about one magnetic run in fifty ended in another state."}, "notes": ["A learned potential took the relaxation's first steps, and DFT finished it. No distortion of lower symmetry was looked for, except any that an order of spins or orbitals brings, so the crystal may be unstable against one.", "The values with spin–orbit coupling rest on a further run, with no atom moved. All the others leave it out.", "The hull is built from a list of measured and predicted phases of these elements, in the same method. Most of those were relaxed by a learned potential and then loosely by DFT, which in a few left the potential's cell as it was.", "In our tests the cohesive energies of 22 transition metals missed by 0.4 eV per atom on average, and a compound carries its elements' errors in proportion.", "The states at the Fermi level are averaged over about 0.1 eV.", "A label such as Nb1 counts that element's sites, in the structure's order.", "Our list of phases has no other structure of this formula, so none was compared.", "r²SCAN puts grey tin, the reference for Sn, about 0.1 eV per atom too far below white tin, the metal (against the real difference in Mehl et al., arXiv:2010.07168). So a metal's formation energy can be about 0.1 eV too high for each Sn atom, as our fit to measured intermetallics also finds, with a wide scatter. That changes its energy above the hull only where elemental Sn is a competing phase."], "structure": {"cell": {"a": 3.234, "c": 13.538}, "sites": [["Nb", "1a", 0, 0, 0], ["Nb", "1a", 0, 0, 0.344], ["Nb", "1b", "1/3", "2/3", 0.514], ["V", "1b", "1/3", "2/3", 0.8476], ["Sn", "1a", 0, 0, 0.6866], ["Sn", "1b", "1/3", "2/3", 0.1725], ["C", "1c", "2/3", "1/3", 0.4291], ["C", "1c", "2/3", "1/3", 0.9149]], "relaxed_in": "r²SCAN", "before_relaxation": {"source": "a calculated one from the Open Quantum Materials Database", "space_group": "P3m1", "cell": {"a": 3.24, "c": 13.658}, "sites": [["Nb", "1a", 0, 0, 0], ["Nb", "1a", 0, 0, 0.3433], ["Nb", "1b", "1/3", "2/3", 0.5139], ["V", "1b", "1/3", "2/3", 0.8466], ["Sn", "1a", 0, 0, 0.6862], ["Sn", "1b", "1/3", "2/3", 0.1718], ["C", "1c", "2/3", "1/3", 0.4288], ["C", "1c", "2/3", "1/3", 0.9136]]}}, "values": {"formation_energy_eV_per_atom": -0.449, "energy_above_hull_meV_per_atom": 22, "cohesive_energy_eV_per_atom": 6.16, "band_gap_eV": 0.0, "states_at_fermi_level_per_eV_per_atom": 0.52, "unenhanced_sommerfeld_coefficient_mJ_per_K2_per_mol_of_atoms": 1.23, "density_g_per_cm3": 8.0, "volume_Å3_per_atom": 15.33, "magnetic_order": "none", "formation_energy_with_spin_orbit_eV_per_atom": -0.45, "band_gap_with_spin_orbit_eV": 0.0, "states_at_fermi_level_with_spin_orbit_per_eV_per_atom": 0.52, "dimensions_of_bonding": 3, "is_polar": true, "nearest_neighbours_Å": {"V–C": 2.08, "Nb–C": 2.19, "V–Sn": 2.87, "Nb–Sn": 2.98}, "neighbours": {"Nb1": "3 C at 2.19 Å, 3 V at 2.78 Å, 3 Sn at 2.99 Å and 6 Nb at 3.23 Å", "Nb2 and Nb3": "3 C at 2.19 Å, 9 Nb at 2.96 to 3.23 Å and 3 Sn at 2.98 to 2.99 Å", "V": "3 C at 2.08 Å, 3 Nb at 2.78 Å, 3 Sn at 2.87 Å and 6 V at 3.23 Å", "Sn1": "3 V at 2.87 Å, 3 Nb at 2.99 Å and 6 Sn at 3.23 Å", "Sn2": "6 Nb (3 at 2.98 and 3 at 2.99 Å) and 6 Sn at 3.23 Å [anticuboctahedron]", "C1": "6 Nb at 2.19 Å [CNb₆ octahedron, angles 85 to 95°]", "C2": "3 V at 2.08 Å and 3 Nb at 2.19 Å [CV₃Nb₃ octahedron, angles 81 to 102°]"}, "lowest_mixture_of_other_formulas": [{"formula": "Nb2SnC", "space_group": "P6_3/mmc", "share_of_atoms": 0.75, "formation_energy_eV_per_atom": -0.486, "structure_is_from": "the Materials Project"}, {"formula": "V2C", "space_group": "Pnma", "share_of_atoms": 0.188, "formation_energy_eV_per_atom": -0.572, "structure_is_by_analogy": true}, {"formula": "Sn", "share_of_atoms": 0.062}], "energy_above_that_mixture_meV_per_atom": 22}, "notes_on_the_results": {"notes": ["Through its 3 C, Nb1 shares edges with 3 V, and corners with 6 Nb (Nb–C–Nb 95°) and 3 V. Through their 3 C, Nb2 and Nb3 each share edges with 3 Nb, and corners with 9 Nb (Nb–C–Nb 95 to 180°). Through its 3 C, V shares edges with 3 Nb, and corners with 3 Nb and 6 V (V–C–V 102°). That count leaves out Sn.", "The formation energy is relative to bcc Nb, bcc V, grey Sn and graphite.", "The V₂C in the mixture lies 9 meV per atom below a measured form, which is in space group Pbcn (COD 1533881).", "No lower state came from starting with parallel or opposed spins."]}, "run_times": {"relaxation_and_ground_state": ["The learned potential PET-OMat, first guess at the structure, which DFT may not use (8 atoms): 7 s on 4 vCPUs (AMD EPYC).", "r²SCAN single point, 7 runs: from 10 s (8 atoms, 288 k-points, light settings) to 42 s (16 atoms, 144 k-points, spin-polarised, light settings) on 4 vCPUs (AMD EPYC), summing to 2.5 min.", "r²SCAN single point, 2 runs (16 atoms, 144 k-points, spin-polarised, light settings): 18 s each on 16 vCPUs (AMD EPYC).", "r²SCAN relaxation, 2 runs (8 atoms): 13 s (432 k-points, 7 steps) and 15 s (900 k-points, 5 steps) on 16 vCPUs (AMD EPYC).", "r²SCAN single point with band energies (8 atoms, 432 k-points, bands at 221 k-points): 9 s on 16 vCPUs (AMD EPYC).", "r²SCAN single point with density of states (8 atoms, 225 k-points, 1,800-point k-mesh for the density of states): 27 s on 4 vCPUs (AMD EPYC).", "r²SCAN+SOC single point with density of states (8 atoms, 225 k-points, 1,800-point k-mesh for the density of states): 26 s on 16 vCPUs (AMD EPYC).", "Together these used 39 vCPU-minutes."]}}